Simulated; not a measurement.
{"formula": "RhPt6Cu", "space_group": "P4/mmm", "property": "electric field gradients and quadrupole couplings", "method": {"name": "r²SCAN", "program": "dft", "known_error": "These runs use the DFT code's usual PAW data, as the ground state did."}, "notes": ["The gradients are for atoms at rest. Vzz is the tensor's principal value of largest size. A coupling is the size of eQVzz/h, for the isotope's tabulated quadrupole moment Q (Stone, IAEA, INDC(NDS)-0833, 2021). A site's number counts its element's sites in the structure's order.", "Spin–orbit coupling is left out, which can move the gradients at and beside Pt. In our tests it moved some heavy elements' by next to nothing, and Bi's in Bi₂Se₃ by over half.", "The gradients are those of the magnetic state, whose order, uneven filling of the orbitals or slight distortion can give a site a gradient or an asymmetry that the structure's symmetry forbids. Where it makes a site's atoms differ, the largest is given. An NQR line leaves out the hyperfine field of that order, which would split it.", "The remaining notes are on the crystal's structure and ground state.", "The magnetic orders were compared without spin–orbit coupling, which is strong on Rh, and can change which is lowest.", "r²SCAN can give a metal moments that are too large, or that the real one lacks, and can choose the wrong order."], "caution": "Some of these results are doubtful; see the notes after them.", "values": {"sites": {"Rh": {"Vzz_1e21_V_per_m2": 0.29, "asymmetry": 0.0}, "Pt1": {"Vzz_1e21_V_per_m2": -0.61, "asymmetry": 0.0, "Vzz_axis": "along c"}, "Pt2": {"Vzz_1e21_V_per_m2": -0.84, "asymmetry": 0.0, "Vzz_axis": "along c"}, "Pt3": {"Vzz_1e21_V_per_m2": -1.46, "asymmetry": 0.56, "Vzz_axis": "at right angles to c"}, "Cu": {"Vzz_1e21_V_per_m2": 1.09, "asymmetry": 0.0, "isotope": "63Cu", "quadrupole_coupling_size_MHz": 5.82, "highest_NQR_line_MHz": 2.91}}}, "structure": {"cell": {"a": 3.895, "c": 7.756}, "sites": [["Rh", "1a", 0, 0, 0], ["Pt", "1c", 0.5, 0.5, 0], ["Pt", "1d", 0.5, 0.5, 0.5], ["Pt", "4i", 0, 0.5, 0.2537], ["Cu", "1b", 0, 0, 0.5]], "relaxed_in": "r²SCAN", "starting_structure": "a calculated one from the Alexandria database"}, "ground_state": {"method": "r²SCAN", "program": "dft", "energy_above_hull_meV_per_atom": 4, "magnetic_order": "ferromagnetic"}, "notes_on_the_results": {"notes": ["At Pt1, a coarser mesh of k-points changes the gradient by 5%.", "At Pt2, a coarser mesh of k-points changes the gradient by 6%.", "By Löwdin's projections in the DFT code, Pt1's d orbitals hold 8.94 electrons, and dxy + dx²−y² − (dxz + dyz)/2 − dz² is 0.00, with z along the axis of Vzz; Pt2's d orbitals hold 8.97 electrons, and dxy + dx²−y² − (dxz + dyz)/2 − dz² is +0.12, with z along the axis of Vzz; Pt3's d orbitals hold 8.95 electrons, and dxy + dx²−y² − (dxz + dyz)/2 − dz² is +0.07, with z along the axis of Vzz. These counts move charge from anions to cations, so they compare only between sites with like neighbours, and to about 0.03 electron. A positive imbalance makes Vzz more positive, but uneven p orbitals, which aren't counted, often outweigh it.", "The gradient at Pt1, Pt2 and Pt3 is what is left of large parts that cancel.", "At Rh and Cu, a coarser mesh of k-points may change the gradient by up to a quarter, or by 0.04 × 10²¹ V/m² where it is small.", "We haven't compared a gradient at Pt1, Pt2 and Pt3 with measurement, so the known error doesn't cover it."]}, "run_times": {"this_property": ["r²SCAN single point with electric field gradients (8 atoms, 3,388 k-points, spin-polarised): 41 s on 16 vCPUs (Intel Xeon).", "r²SCAN single point with electric field gradients on a coarser k-mesh as a check (8 atoms, 1,536 k-points, spin-polarised): 3.4 min on 4 vCPUs (Intel Xeon).", "r²SCAN single point (8 atoms, 784 k-points, spin-polarised): 84 s on 4 vCPUs (AMD EPYC).", "Together these used 30 vCPU-minutes."]}}